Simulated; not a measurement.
{"formula": "LaNi4Si", "space_group": "Cmmm", "property": "shifts of the vibrations at Γ with pressure", "method": {"name": "harmonic modes at Γ, from force constants by perturbation theory in r²SCAN, in cells with 2% less and more volume, with the shape and atoms relaxed", "program": "The DFT code, with our own scripts for the modes and their slopes", "known_error": "In our only test on a metal, Sb, the slope was nearly twice the measured one, while in 14 insulators without moments, half of 62 measured slopes, all under 10 cm⁻¹ per GPa, were met within 0.4."}, "notes": ["A Grüneisen parameter is −d ln ν/d ln V, and a slope is that times the frequency over the bulk modulus, both at zero pressure and 0 K.", "In our tests, two codes' Grüneisen parameters differed by up to 0.15 for lines above 170 cm⁻¹, and mostly by up to 0.4 for those from 90 to 150, and none under 90 was compared. For a line near 90 cm⁻¹ that pressure softens fast, they were −5.9 and −4.4.", "In our tests on 20 non-magnetic metals in r²SCAN, 1.5 times the k-points along each axis changed the highest line's Grüneisen parameter by 3% or less in 18, and by 10 and 14% in the other two.", "The k-points can move a metal's low modes far: in our tests a denser mesh raised one by half in one metal, and made a large imaginary one real in another."], "caution": "Some of these results are doubtful; see the notes after them.", "structure": {"cell": {"a": 5.213, "b": 8.218, "c": 3.957}, "sites": [["La", "2a", 0, 0, 0], ["Ni", "4f", 0.25, 0.25, 0.5], ["Ni", "4i", 0, 0.342, 0], ["Si", "2c", 0.5, 0, 0.5]], "relaxed_in": "r²SCAN", "starting_structure": "a calculated one from the Materials Project"}, "values": {"highest_mode_slope_cm-1_per_GPa": 3.1, "highest_mode_gruneisen_parameter": 1.24, "least_gruneisen_parameter_of_modes_from_50_cm-1": 1.19, "modes": [{"frequency_cm-1": 97, "symmetry": "B1u", "allowed_in": "infrared", "gruneisen_parameter": 1.6, "slope_cm-1_per_GPa": 1.1, "kinetic_energy_and_motion": "La 65%, Ni 33%"}, {"frequency_cm-1": 119, "symmetry": "B2u", "allowed_in": "infrared", "gruneisen_parameter": 2.4, "slope_cm-1_per_GPa": 1.9, "kinetic_energy_and_motion": "La 45%, Ni 40%"}, {"frequency_cm-1": 132, "symmetry": "B1g", "allowed_in": "Raman", "gruneisen_parameter": 2.5, "slope_cm-1_per_GPa": 2.3, "kinetic_energy_and_motion": "Ni 100%"}, {"frequency_cm-1": 136, "symmetry": "B3u", "allowed_in": "infrared", "gruneisen_parameter": 1.7, "slope_cm-1_per_GPa": 1.5, "kinetic_energy_and_motion": "La 52%, Ni 48%"}, {"frequency_cm-1": 139, "symmetry": "B2u", "allowed_in": "infrared", "gruneisen_parameter": 2.2, "slope_cm-1_per_GPa": 2.0, "kinetic_energy_and_motion": "Ni 87%"}, {"frequency_cm-1": 157, "symmetry": "B3u", "allowed_in": "infrared", "gruneisen_parameter": 1.5, "slope_cm-1_per_GPa": 1.6, "kinetic_energy_and_motion": "Ni 92%"}, {"frequency_cm-1": 188, "symmetry": "Ag", "allowed_in": "Raman", "gruneisen_parameter": 1.19, "slope_cm-1_per_GPa": 1.5, "kinetic_energy_and_motion": "Ni 100%"}, {"frequency_cm-1": 203, "symmetry": "Au", "allowed_in": "neither Raman nor infrared", "gruneisen_parameter": 1.99, "slope_cm-1_per_GPa": 2.8, "kinetic_energy_and_motion": "Ni 100%"}, {"frequency_cm-1": 211, "symmetry": "B2u", "allowed_in": "infrared", "gruneisen_parameter": 2.16, "slope_cm-1_per_GPa": 3.1, "kinetic_energy_and_motion": "Ni 87%"}, {"frequency_cm-1": 214, "symmetry": "B3u", "allowed_in": "infrared", "gruneisen_parameter": 1.21, "slope_cm-1_per_GPa": 1.8, "kinetic_energy_and_motion": "Ni 79%, Si 21%"}, {"frequency_cm-1": 218, "symmetry": "B3g", "allowed_in": "Raman", "gruneisen_parameter": 2.05, "slope_cm-1_per_GPa": 3.1, "kinetic_energy_and_motion": "Ni 100%"}, {"frequency_cm-1": 237, "symmetry": "B1u", "allowed_in": "infrared", "gruneisen_parameter": 2.1, "slope_cm-1_per_GPa": 3.4, "kinetic_energy_and_motion": "Ni 84%, Si 16%"}, {"frequency_cm-1": 273, "symmetry": "B3u", "allowed_in": "infrared", "gruneisen_parameter": 2.05, "slope_cm-1_per_GPa": 3.8, "kinetic_energy_and_motion": "Si 71%, Ni 23%; stretches Ni–Si"}, {"frequency_cm-1": 333, "symmetry": "B2u", "allowed_in": "infrared", "gruneisen_parameter": 2.62, "slope_cm-1_per_GPa": 6.0, "kinetic_energy_and_motion": "Si 72%, Ni 28%; stretches Ni–Si"}, {"frequency_cm-1": 368, "symmetry": "B1u", "allowed_in": "infrared", "gruneisen_parameter": 1.24, "slope_cm-1_per_GPa": 3.1, "kinetic_energy_and_motion": "Si 75%, Ni 24%; stretches Ni–Si"}], "bulk_modulus_GPa": 147, "percent_change_of_axes_for_1_percent_of_volume": {"a": 0.41, "b": 0.38, "c": 0.21}}, "ground_state": {"method": "r²SCAN", "program": "dft", "energy_above_hull_meV_per_atom": 0, "magnetic_order": "none"}, "notes_on_the_results": {"notes": ["If it's really a metal, free electrons largely hide the infrared lines.", "A separate calculation of its harmonic spectrum, by frozen waves, found no imaginary mode at its own wavevectors."]}, "run_times": {"this_property": ["r²SCAN relaxation in a fixed cell, 6 runs (6 atoms, 1,100 k-points): from 10 s (3 steps) to 12 s (1 step) on 16 vCPUs (AMD EPYC), summing to 65 s.", "r²SCAN DFPT Γ-point phonons with their ground state, 3 runs (6 atoms, 1,100 k-points): 9.8 to 12 min each on 16 vCPUs (AMD EPYC), summing to 34 min.", "Together these used 9.2 vCPU-hours."]}}